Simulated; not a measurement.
{"formula": "Gd3UO4Cl4", "space_group": "Pmm2", "property": "Mössbauer parameters", "of": {"nucleus": "155Gd"}, "method": {"name": "r²SCAN", "program": "dft", "known_error": "In our tests its isomer shifts missed 17 measured ones by 0.02 mm/s on average, of a range of 0.7."}, "notes": ["The parameters are for atoms at rest. Velocities are for the γ ray of 86.5 keV. They are calculated without the U, on the structure and in the magnetic order that r²SCAN+U gave. The coupling is eQVzz, for the ground level's tabulated quadrupole moment Q of +1270 mb (Stone, IAEA, INDC(NDS)-0833, 2021). A site's number counts its element's sites in the structure's order.", "The isomer shift is against a source in SmPd₃, from the density at the nucleus by a straight line that is fitted to the measured shifts of 17 sites. Thirteen of those sites are in closely related silicides, and none is in an oxide. In our tests on three metals, Vzz was 0.4 to 1.6 times the measured one.", "Spin–orbit coupling is left out, which can move the gradients at and beside Gd and U. In our tests it moved some heavy elements' by next to nothing, and Bi's in Bi₂Se₃ by over half.", "The gradients are those of the magnetic state, whose order, uneven filling of the orbitals or slight distortion can give a site a gradient or an asymmetry that the structure's symmetry forbids.", "The remaining notes are on the crystal's structure and ground state.", "The ground state's moments on uranium are the spins alone, without the orbital moments that spin–orbit coupling brings. The real moments on uranium, and their order, may be quite different, or they may vanish.", "In our tests on UO₂, CeO₂ and CeF₃, the gap in r²SCAN+U was about 1 to 3 eV too narrow (against the measured gaps in Chen and Kaltsoyannis, J. Phys. Chem. C 126, 11426, 2022; Lukens et al., Chemical Science, 2023; and Itoh et al., Journal of Luminescence, 2009).", "With spin–orbit coupling a gap in r²SCAN+U is usually too narrow, so it needn't be nearer the real one than the gap without.", "r²SCAN+U can choose the wrong magnetic order, or give one to a crystal that really has none."], "caution": "The crystal's structure or ground state is in some doubt; see the notes after the results.", "values": {"sites": {"Gd1": {"isomer_shift_mm_per_s": 0.54, "quadrupole_coupling_mm_per_s": 5.32, "Vzz_1e21_V_per_m2": 12.1, "asymmetry": 0.08, "Vzz_axis": "along c"}, "Gd2": {"isomer_shift_mm_per_s": 0.58, "quadrupole_coupling_mm_per_s": 5.66, "Vzz_1e21_V_per_m2": 12.9, "asymmetry": 0.03, "Vzz_axis": "along c"}}, "mean_isomer_shift_mm_per_s": 0.57}, "structure": {"cell": {"a": 3.97, "b": 7.907, "c": 6.834}, "sites": [["Gd", "1a", 0, 0, 0], ["Gd", "2h", 0.5, 0.2493, 0.3347], ["U", "1b", 0, 0.5, -0.0197], ["O", "1c", 0.5, 0, 0.1658], ["O", "1d", 0.5, 0.5, 0.1697], ["O", "2g", 0, 0.2469, 0.1684], ["Cl", "1a", 0, 0, 0.5348], ["Cl", "1b", 0, 0.5, 0.53], ["Cl", "2h", 0.5, 0.2461, 0.795]], "relaxed_in": "r²SCAN+U (U = 1 eV on uranium)", "starting_structure": "a calculated one, made by putting other elements into a structure from the Materials Project or the Crystallography Open Database and relaxing it with the learned potential PET-OMat"}, "ground_state": {"method": "r²SCAN+U", "program": "dft", "energy_above_hull_meV_per_atom": 7, "magnetic_order": "antiferromagnetic", "kind_of_order_is_decided_in_this_method": false}, "notes_on_the_results": {"notes": ["No hyperfine field is given, since in our tests at Eu and Gd its contact part was 3 to 8 times the whole measured field.", "The remaining notes are on the crystal's structure and ground state.", "The magnetic order is undecided, since the lowest states are too close to rank with confidence.", "The electrons with a U may settle in several states, and this is the lowest that a search found in this cell."]}, "run_times": {"this_property": ["r²SCAN single point (24 atoms, 24 k-points, spin-polarised): 3.5 min on 4 vCPUs (Intel Xeon).", "r²SCAN single point (24 atoms, 84 k-points, spin-polarised): 2.3 min on 16 vCPUs (Intel Xeon).", "r²SCAN single point with electric field gradients (24 atoms, 84 k-points, spin-polarised): 49 s on 16 vCPUs (AMD EPYC).", "Together these used 64 vCPU-minutes."]}}